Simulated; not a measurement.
{"formula": "ScPdZn11", "space_group": "C2/m", "property": "electric field gradients and quadrupole couplings", "method": {"name": "r²SCAN", "program": "our DFT code", "known_error": "In our tests on 74 crystals, 83 quadrupole couplings of various elements lay typically 10% from the measured ones, and within 25% four times in five, though small ones can be far off."}, "notes": ["The gradients are for atoms at rest. Vzz is the tensor's principal value of largest size. A coupling is the size of eQVzz/h, for the isotope's tabulated quadrupole moment Q (Stone, IAEA, INDC(NDS)-0833, 2021). A site's number counts its element's sites in the structure's order.", "The gradient at Pd is what is left of large parts that cancel. In our repeats of gradients over 0.3 × 10²¹ V/m² that passed our other checks, our DFT code's and VASP's sizes differed by over a quarter at 3 of 36 sites of Pd and 12 of 55 of Pt.", "At Pd, Zn1, Zn2, Zn3 and Zn4, a coarser mesh of k-points may change the gradient by up to a quarter, or by 0.04 × 10²¹ V/m² where it is small."], "caution": "Some of these results are doubtful; see the notes after them.", "values": {"sites": {"Sc": {"Vzz_1e21_V_per_m2": -0.71, "asymmetry": 0.07, "Vzz_axis": "at 46° to its shortest bond (to Zn)", "isotope": "45Sc", "quadrupole_coupling_size_MHz": 3.76, "highest_NQR_line_MHz": 0.805}, "Pd": {"Vzz_1e21_V_per_m2": -1.06, "asymmetry": 0.03, "isotope": "105Pd", "quadrupole_coupling_size_MHz": 17.0, "highest_NQR_line_MHz": 5.09}, "Zn1": {"Vzz_1e21_V_per_m2": -4.98, "asymmetry": 0.52, "isotope": "67Zn", "quadrupole_coupling_size_MHz": 14.7, "highest_NQR_line_MHz": 4.2}, "Zn2": {"Vzz_1e21_V_per_m2": -1.27, "asymmetry": 0.68, "isotope": "67Zn", "quadrupole_coupling_size_MHz": 3.74, "highest_NQR_line_MHz": 1.04}, "Zn3": {"Vzz_1e21_V_per_m2": -3.14, "asymmetry": 0.91, "isotope": "67Zn", "quadrupole_coupling_size_MHz": 9.28, "highest_NQR_line_MHz": 2.49}, "Zn4": {"Vzz_1e21_V_per_m2": 3.12, "asymmetry": 0.52, "isotope": "67Zn", "quadrupole_coupling_size_MHz": 9.2, "highest_NQR_line_MHz": 2.63}}}, "structure": {"cell": {"a": 5.058, "b": 12.357, "c": 6.649, "beta": 111.84}, "sites": [["Sc", "2a", 0, 0, 0], ["Pd", "2c", 0, 0, 0.5], ["Zn", "2d", 0, 0.5, 0.5], ["Zn", "4e", 0.25, 0.25, 0], ["Zn", "8j", 0.1028, 0.393, 0.2114], ["Zn", "8j", 0.1679, 0.1749, 0.3512]], "relaxed_in": "r²SCAN", "starting_structure": "a calculated one from the Alexandria database"}, "ground_state": {"method": "r²SCAN", "program": "our DFT code", "energy_above_hull_meV_per_atom": 24, "magnetic_order": "none"}, "notes_on_the_results": {"notes": ["At Sc, a coarser mesh of k-points changes the gradient by 5%.", "Where the asymmetry is near 1, Vzz's sign and axis say little."]}, "run_times": {"this_property": ["Our DFT code, r²SCAN single point with electric field gradients, 2 runs (13 atoms): 19 s (450 k-points) and 42 s (1,120 k-points) on 16 vCPUs (AMD EPYC)."]}}